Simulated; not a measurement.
{"formula": "LaGaO3", "space_group": "Pnma", "property": "barrier to an ion's migration", "of": {"ion": "La", "charge": 3, "mechanism": "vacancy", "path": "the easiest"}, "method": {"name": "HSE06 in a supercell, on paths from nudged elastic bands in the learned potential PET-MAD", "program": "The DFT code, with UPET 0.3.1 and ASE 3.30 for the paths", "known_error": "In our tests on 21 barriers of charged defects in insulators, nearly all of them vacancies, HSE06 missed the measured one by 0.16 eV on average and was too low in 17, where r²SCAN missed by 0.13 eV; none of those had a charge of over 2, for which supercells err more; the highest of those barriers is about 2.7 eV."}, "notes": ["The barrier is the least energy, above the lowest form of one isolated vacancy, at which the hops that were found join into an endless path. The energy to make the vacancy, its binding to other defects, and zero-point motion are left out.", "The supercell has 80 atoms and repeats every 11.0 Å, with the crystal's lattice held. The vacancy is made by removing La³⁺, against a uniform background charge, so no polaron goes with it. A real vacancy may take a lower charge than that. The lattice is r²SCAN's, and HSE06's own could give another barrier. The potential has no notion of charge, so its own energies may be those of another charge.", "The potential's own figures and the size corrections come from structures that the learned potential PET-MAD relaxed and DFT didn't. The potential was trained on r²SCAN, and has no notion of charge.", "Each energy has its own size correction, for the strain between the defect and its periodic copies, which the potential finds in a cell of 320 atoms. By a sum over point charges, the charge's interaction with its copies makes the barrier too high by about 1.9 eV divided by the static permittivity, which wasn't calculated.", "HSE06 samples the supercell's whole zone with one special k-point.", "Fixed settings of the search for hops, unless a run says otherwise: BFGS relaxes the defect's forms to 0.015 eV/Å or for 150 steps, whichever comes first. Each hop is first relaxed halfway along, in up to 5 of the roomiest ways past the atoms in between. Only hops that may bear on a barrier, and a few more, get a band, by one of those ways. Another way gets one only if its middle lies below that band's top, so a lower way can be missed. A band starts with 5 to 9 images between its ends, and has springs of 1 eV/Å² and the improved tangent. FIRE moves it to 0.3 eV/Å or for 25 steps, and then, with its top image climbing and looser limits for the others, to 0.04 eV/Å or for 80 steps. A band that passes a resting place is split there. A top image that hasn't settled is then moved on its own, by BFGS. A hop is given up if its ends relax to other places, if over 0.12 eV/Å is left on its top image, or if an atom jumps over 2.2 Å between images. In a larger cell BFGS relaxes each form and saddle to 0.01 eV/Å or for 110 steps, with a saddle kept from moving along its unstable mode, or along its band if none is found. It counts as lost there if its fastest atom's distance to one of its 4 nearest neighbours changes by over 0.3 Å. Any band still running 120 minutes into the search is stopped, and so is any relaxation at 180 minutes.", "Fixed settings of the denser bands in PET-MAD: up to 12 hops that still have no saddle, and may decide the easiest path or the barrier that was asked for, get such bands from two starts, and keep the lower. Those have 7 to 35 images between their ends, whatever number the run has set, and springs of 5 eV/Å². FIRE moves them whole for up to 250 steps, and only then do their top images climb, by BFGS. They are given up 220 minutes into the search, and in this potential the search's other two limits on time are 180 minutes longer than usual.", "Fixed settings of DFT's correction of a hop: it takes up to 10 quasi-Newton steps, which start from the potential's force constants and move no atom over 0.2 Å. They end once the next is predicted to change the energy by under 0.02 eV, or 0.06 after the last that is allowed, and that change is added. A saddle whose first forces reach 0.15 eV/Å (rms) is also tested by a step off it, if any step is left. HSE06 takes its own such steps after the semilocal functional's, from that one's geometry and force constants wherever it has settled the cell.", "The remaining notes are on the crystal's structure and ground state.", "The gap in r²SCAN is typically 20 to 30% too narrow, by our tests."], "caution": "Some of these results are doubtful; see the notes after them.", "structure": {"cell": {"a": 5.501, "b": 7.782, "c": 5.523}, "sites": [["La", "4c", 0.0203, 0.25, 0.4947], ["Ga", "4a", 0, 0, 0], ["O", "4c", -0.0086, 0.25, 0.9307], ["O", "8d", 0.2262, 0.5371, 0.7267]], "relaxed_in": "r²SCAN", "starting_structure": "a measured one from the Crystallography Open Database"}, "values": {"barrier_eV": 3.44, "path_crosses_the_crystal": "along b", "hops_calculated_in_DFT": [{"between": "two La sites", "length_Å": 3.9, "saddle_above_the_lowest_form_eV": 3.44}, {"between": "two La sites", "length_Å": 3.94, "direction": "along ⟨101⟩", "saddle_above_the_lowest_form_eV": 3.71}, {"between": "two La sites", "length_Å": 3.86, "direction": "along ⟨101⟩", "saddle_above_the_lowest_form_eV": 3.84}], "neighbours_of_the_moving_ion": {"at_the_limiting_saddle": "4 O at 2.26 Å and 4 Ga at 2.95 Å", "nearest_other_atom_there": "O at 2.96 Å", "nearest_O_there_had_they_not_moved": "1.78 to 2.15 Å", "nearest_O_when_it_is_on_its_lattice_site": "8 at 2.41 to 2.81 Å"}, "size_correction_in_the_barrier_eV": -0.14, "by_the_learned_potential_alone": {"barrier_eV": 3.46, "energies_along_the_limiting_hop_without_size_correction_eV": [0.01, 0.42, 1.42, 2.8, 3.61, 2.71, 1.37, 0.42, 0.01], "limiting_hop_bows_by_Å": 0.0}}, "ground_state": {"method": "r²SCAN", "program": "dft", "energy_above_hull_meV_per_atom": 0, "magnetic_order": "none"}, "notes_on_the_results": {"notes": ["For comparison, r²SCAN by the DFT code puts the limiting saddle 3.52 eV above the same form of the vacancy, with the same correction for the cell's size, where HSE06 has 3.44.", "On the vacancy as r²SCAN had relaxed it, HSE06 found forces of 0.08 eV/Å (rms), and took 1 step, which moved atoms by up to 0.04 Å. On the saddle as r²SCAN had relaxed it, HSE06 found forces of 0.08 eV/Å (rms), and took 1 step, which moved atoms by up to 0.04 Å.", "HSE06's barrier was sought only for the easiest path. In the semilocal functional, the easiest path takes 3.52 eV, and joining hops into one network in all three directions takes 3.83 eV, by a calculation that rests partly on structures which only the potential relaxed.", "The potential's own barrier is rough, as any over 3 eV is, since a potential learns few cells that are so squeezed.", "In the supercell the potential has 3.61 eV for the saddle that limits its own easiest path, and on the same structures, with no atom moved, a second potential, PET-OMat, has 3.47 eV.", "The search follows a limited number of forms and hops, and can miss a lower path. Of 7 candidate hops, 3 were followed to a saddle. The search dropped 4 of the 7 beforehand, for lying over about 5 eV halfway or for sliding to another resting place."]}, "run_times": {"this_property": ["HSE06 single point, 9 runs: from 14 s (20 atoms, 18 k-points) to 46 s (79 atoms, 1 k-point, charged cell) on 16 vCPUs (AMD EPYC), summing to 5.5 min.", "r²SCAN single point, 4 runs: from 7 s (20 atoms, 18 k-points) to 23 s (79 atoms, 1 k-point, charged cell) on 4 vCPUs (AMD EPYC), summing to 68 s.", "The learned potential PET-MAD, relaxations and nudged elastic bands for a vacancy's hops, then single points of the smaller cell in PET-OMat (79 atoms, at least 3 paths, minima and saddles relaxed again with 319 atoms): 3.5 min on 16 vCPUs (Intel Xeon).", "The learned potential PET-MAD, finite-difference Hessian to precondition DFT's steps, 4 runs (79 atoms): 71 s to 1.7 min each on 4 vCPUs, summing to 5.5 min.", "r²SCAN single point, 5 runs (79 atoms, 1 k-point, charged cell): 14 to 27 s each on 4 vCPUs (AMD EPYC), summing to 1.7 min.", "Together these used 3.0 vCPU-hours."]}}